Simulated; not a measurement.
{"formula": "DyHCl2", "space_group": "P6_3/mmc", "property": "band gap", "method": {"name": "HSE06, without phonons or spin–orbit coupling", "program": "our DFT code"}, "notes": ["Real 4f levels can lie within the gap, and absorb light below it.", "The remaining notes are on the crystal's structure and ground state.", "Dy is calculated as trivalent, with its 4f electrons held in the core, so their moment and levels are left out. Its PAW file is pslibrary's, regenerated with an added f projector that was set by agreement with VASP."], "values": {"band_gap_eV": 5.39, "gap_type": "direct", "valence_top_at": "Γ", "conduction_bottom_at": "Γ", "least_direct_gap_eV": 5.39}, "structure": {"cell": {"a": 3.713, "c": 12.933}, "sites": [["Dy", "2b", 0, 0, 0.25], ["H", "2c", "1/3", "2/3", 0.25], ["Cl", "4f", "1/3", "2/3", 0.6148]], "relaxed_in": "r²SCAN+rVV10", "starting_structure": "a calculated one from the Open Quantum Materials Database"}, "ground_state": {"method": "r²SCAN+rVV10", "program": "our DFT code", "energy_above_hull_meV_per_atom": 0, "band_gap_eV": 4.72, "magnetic_order_without_4f_moments": "none"}, "notes_on_the_results": {"on_the_method": {"known_error": "In our tests on ten ionic halides to which it gave 4 to 6 eV, HSE06 was 1.1 to 2.6 eV narrower than the measured band gap."}}, "run_times": {"this_property": ["Our DFT code, HSE06 single point (8 atoms, 50 k-points): 9 s on 16 vCPUs (AMD EPYC)."]}}